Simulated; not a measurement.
{"formula": "UAs", "space_group": "R-3m", "property": "orbital make-up of the electronic states", "method": {"name": "r²SCAN, with Löwdin's projections of the states", "program": "our DFT code", "known_error": "In our tests on 61 crystals, our DFT code and VASP agreed within 0.05 eV on a centre and 1 point on a share nine times in ten, but another choice of orbitals often changes a share by 10 to 60% of itself, and typically moves a centre by 0.1 eV, or by 0.3 for an early metal's d and 0.7 for a metal's p."}, "notes": ["Our DFT code projects the states on free atoms' orbitals, made orthogonal by Löwdin's method, and our own script averages over energy, so counts and shares are approximate.", "A shell's centre is the mean energy of the middle 80% of its filled states, over all its element's atoms, and its marks are the means around their 10% and 90% points. Its count includes its share of the bonds, so a formally empty shell has one too.", "Energies are from the Fermi level, and states are counted down to −12 eV, or −17 for U 6d, As 4s and As 4p. A shell may have gaps between its marks, so its centre is a mean and needn't be a level. Weight in a distant band can pull a mark far out, and the centre too.", "In reality the 5f states of U are much changed by spin–orbit coupling and by correlation, which are left out, so their figures are only a rough guide.", "Densities of states are of both spins, and are converged to about 5%, except beside narrow peaks and in dips. Those at the Fermi level are averaged over about 0.1 eV, so beside a steep edge they take in its tail.", "The rest of the states lies in shells that aren't named, such as most elements' outer s, or in no orbital, as between the atoms. Most metals' empty p shells aren't projected on, so their neighbours' counts and shares take in part of that weight.", "The d shell of U is wide enough to take in part of the neighbours' states, so its weight in the filled states and at the Fermi level can be too high.", "The remaining notes are on the crystal's structure and ground state.", "A partly filled 5f shell has several states in r²SCAN, and a calculation can end in one that is up to 0.1 eV per atom above the lowest, with another gap and another ranking of the magnetic orders. In our tests, r²SCAN's volumes for metals with moments on uranium ran from 4% too small to 7% too large. An order of the 5f electrons can distort a crystal far more here than it really does: in our tests it strained a cubic one by 3.5%.", "DFT can miss strong correlation in the 5f bands of uranium, so the real states at the Fermi level may be quite different.", "r²SCAN can give a metal moments that are too large, or that the real one lacks, and can choose the wrong order."], "caution": "The crystal's structure or ground state is in some doubt; see the notes after the results.", "structure": {"cell": {"a": 4.079, "c": 10.694}, "sites": [["U", "3a", 0, 0, 0], ["As", "3b", 0, 0, 0.5]], "relaxed_in": "r²SCAN", "starting_structure": "a measured one from the Crystallography Open Database"}, "values": {"filled_shells": {"U 6d": {"electrons_per_atom": 2.4, "centre_eV": null, "lower_mark_eV": null, "upper_mark_eV": -0.6}, "U 5f": {"electrons_per_atom": 3.0, "centre_eV": -0.55, "lower_mark_eV": -2.1, "upper_mark_eV": -0.2}, "As 4s": {"electrons_per_atom": 1.4, "centre_eV": -10.59, "lower_mark_eV": -11.1, "upper_mark_eV": -9.7}, "As 4p": {"electrons_per_atom": 3.5, "centre_eV": -2.69, "lower_mark_eV": -4.1, "upper_mark_eV": -1.8}}, "states_at_the_fermi_level_per_eV_per_atom": 0.57, "mean_states_per_eV_per_atom_in_ranges_from_the_fermi_level": {"−1.5 to 0 eV": 1.03, "−0.3 to 0 eV": 1.22, "0 to 0.3 eV": 0.32, "0 to 1.5 eV": 1.4}, "shares_at_the_fermi_level_percent": {"U 5f": 71, "U 6d": 25, "As 4p": 4, "the rest": 1}, "states_at_the_fermi_level_per_eV_per_atom_of_its_element": {"U 6d": 0.29, "U 5f": 0.81, "As 4s": 0.001, "As 4p": 0.042}}, "ground_state": {"method": "r²SCAN", "program": "our DFT code", "energy_above_hull_meV_per_atom": 0, "magnetic_order": "ferromagnetic", "kind_of_order_is_decided_in_this_method": false}, "notes_on_the_results": {"notes": ["Part of U 6d lies far down, among the s bands, which pull its lower mark down to −9.5 eV, and can pull its centre too, which comes out at −3.11 eV, so neither is given as a value.", "Within 1.5 eV of the Fermi level the density of states, per eV and atom and averaged over about 0.1 eV, is highest (3.60) at +1.35 eV. Within 1.5 eV of the Fermi level it is lowest (0.12) at −1.15 eV.", "The remaining notes are on the crystal's structure and ground state.", "Its volume ends 7% larger than in the measured structure from which it began, which is beyond the usual error.", "The crystal's relaxation began in space group Fm-3m with 2 atoms in the primitive cell, and didn't keep that symmetry.", "Learned potentials relaxed some other structures of this formula and put them higher, and DFT didn't calculate them, so one may still be lower.", "The ground state's moments on uranium are the spins alone, without the orbital moments that spin–orbit coupling brings. The real moments on uranium, and their order, may be quite different, and in many such metals they vanish.", "The magnetic order is undecided, since the lowest states are too close to rank with confidence.", "Spin–orbit coupling takes the ground state's density of states at the Fermi level from 0.57 to 0.77 per eV per atom. So large a change may come from a sharp peak, and is then unreliable."]}, "run_times": {"this_property": ["Our DFT code, r²SCAN single point with density of states (8 atoms, 10×10×10 k-mesh, 19×19×19 k-mesh for the density of states, spin-polarised): 1.8 min on 16 vCPUs (AMD EPYC)."]}}